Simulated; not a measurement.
{"formula": "Sr3Au4Al2", "space_group": "C2/m", "property": "relaxed structure and formation energy", "method": {"name": "r²SCAN", "program": "our DFT code", "known_error": "On alloys and other crystals with few anions or none in our tests, it missed measured formation enthalpies by 0.05 eV per atom and volumes by 1.5% on average. Its competing phases and elements may have used any of our builds. Put on one zero, their energies agreed within 0.13 meV per atom in nine of ten, but about one magnetic run in fifty ended in another state."}, "notes": ["A learned potential took the relaxation's first steps, and DFT finished it. No distortion of lower symmetry was looked for, except any that an order of spins or orbitals brings, so the crystal may be unstable against one.", "The values with spin–orbit coupling rest on a further run, with no atom moved. All the others leave it out. In our tests on six compounds, our DFT code and VASP differed by 0.01 eV per atom on average in the coupling's effect on the formation energy.", "The hull is built from a list of measured and predicted phases of these elements, in the same method. Most of those were relaxed by a learned potential and then loosely by DFT, which in a few left the potential's cell as it was.", "In our tests the cohesive energies of 22 transition metals missed by 0.4 eV per atom on average, and a compound carries its elements' errors in proportion.", "The states at the Fermi level are averaged over about 0.1 eV.", "A label such as Sr1 counts that element's sites, in the structure's order.", "The formation energy is relative to fcc Sr (ferromagnetic in r²SCAN, unlike the real metal; the moments lower that metal by about 8 meV per Sr atom), fcc Au and fcc Al.", "Our list of phases has no other structure of this formula, so none was compared."], "structure": {"cell": {"a": 11.662, "b": 4.6, "c": 9.052, "beta": 112.3}, "sites": [["Sr", "2a", 0, 0, 0], ["Sr", "4i", 0.3754, 0, 0.3049], ["Au", "4i", 0.1104, 0, 0.4142], ["Au", "4i", 0.2794, 0, 0.9183], ["Al", "4i", 0.3255, 0, 0.6584]], "relaxed_in": "r²SCAN", "before_relaxation": {"source": "a calculated one from the Alexandria database", "space_group": "C2/m", "cell": {"a": 11.746, "b": 4.618, "c": 9.112, "beta": 111.81}, "sites": [["Sr", "2a", 0, 0, 0], ["Sr", "4i", 0.3747, 0, 0.3039], ["Au", "4i", 0.1079, 0, 0.4158], ["Au", "4i", 0.2811, 0, 0.9178], ["Al", "4i", 0.3259, 0, 0.6577]]}}, "values": {"formation_energy_eV_per_atom": -0.731, "energy_above_hull_meV_per_atom": 23, "cohesive_energy_eV_per_atom": 3.65, "band_gap_eV": 0.0, "states_at_fermi_level_per_eV_per_atom": 0.57, "unenhanced_sommerfeld_coefficient_mJ_per_K2_per_mol_of_atoms": 1.35, "density_g_per_cm3": 8.17, "volume_Å3_per_atom": 24.96, "magnetic_order": "none", "formation_energy_with_spin_orbit_eV_per_atom": -0.747, "band_gap_with_spin_orbit_eV": 0.0, "states_at_fermi_level_with_spin_orbit_per_eV_per_atom": 0.56, "dimensions_of_bonding": 3, "is_polar": false, "nearest_neighbours_Å": {"Au–Al": 2.58, "Sr–Au": 3.14}, "neighbours": {"Sr1": "8 Au (4 at 3.32, 2 at 3.47 and 2 at 3.60 Å) and 4 Al at 3.77 Å", "Sr2": "8 Au at 3.14 to 3.58 Å, 4 Al (1 at 3.38, 2 at 3.39 and 1 at 3.46 Å) and 1 Sr at 3.62 Å", "Au1": "3 Al (2 at 2.58 and 1 at 2.64 Å), 6 Sr at 3.39 to 3.58 Å and 1 Au at 3.48 Å", "Au2": "1 Al at 2.61 Å, 2 Au at 2.95 Å and 6 Sr at 3.14 to 3.60 Å", "Al": "4 Au (2 at 2.58, 1 at 2.61 and 1 at 2.64 Å), 6 Sr at 3.38 to 3.77 Å and 2 Al at 3.57 Å"}, "lowest_mixture_of_other_formulas": [{"formula": "SrAu2Al2", "space_group": "I4/mmm", "share_of_atoms": 0.556, "formation_energy_eV_per_atom": -0.701, "structure_is_from": "OQMD"}, {"formula": "SrAu", "space_group": "P2_1/m", "share_of_atoms": 0.444, "formation_energy_eV_per_atom": -0.822, "structure_is_from": "the Materials Project"}], "energy_above_that_mixture_meV_per_atom": 23}, "notes_on_the_results": {"notes": ["The relaxed crystal is itself among the listed phases, one from Alexandria.", "No lower state came from starting with parallel spins."]}, "run_times": {"relaxation_and_ground_state": ["The learned potential PET-MAD, first guess at the structure, which DFT may not use (9 atoms): 11 s on 4 vCPUs (AMD EPYC).", "Our DFT code, r²SCAN single point, 2 runs (9 atoms): 12 s (144 k-points, light settings) and 18 s (50 k-points, spin-polarised) on 4 vCPUs (AMD EPYC).", "Our DFT code, r²SCAN single point, 3 runs (9 atoms): from 9 s (144 k-points, spin-polarised, light settings) to 13 s (480 k-points) on 16 vCPUs (AMD EPYC), summing to 32 s.", "Our DFT code, r²SCAN relaxation, 2 runs (9 atoms): 14 s (192 k-points, 5 steps) and 18 s (480 k-points, 4 steps) on 16 vCPUs (AMD EPYC).", "Our DFT code, r²SCAN single point with band energies (9 atoms, 240 k-points, bands at 282 k-points): 20 s on 16 vCPUs (AMD EPYC).", "Our DFT code, r²SCAN single point with density of states (9 atoms, 100 k-points, 800-point k-mesh for the density of states): 15 s on 16 vCPUs (AMD EPYC).", "Our DFT code, r²SCAN+SOC single point with density of states (9 atoms, 100 k-points, 800-point k-mesh for the density of states): 33 s on 16 vCPUs (AMD EPYC).", "Together these used 38 vCPU-minutes."]}}